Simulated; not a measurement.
{"formula": "YbPdSn", "space_group": "Pnma", "property": "band gap", "method": {"name": "HSE06, without phonons or spin–orbit coupling", "program": "dft", "known_error": "In our tests HSE06 closed several narrow gaps, of up to 0.3 eV, and an optical one of 0.75 eV. A zero can also be false where the real crystal has a lower symmetry."}, "notes": ["The remaining notes are on the crystal's structure and ground state.", "r²SCAN binds trivalent Yb too weakly, by about 0.6 eV for each Yb atom beyond its usual error, and divalent YbCl₂ by 0.4, in our tests against measurement. It also puts Yb's filled 4f levels too high, which narrows the gap of a compound of divalent Yb or closes it."], "caution": "The crystal's structure or ground state is in some doubt; see the notes after the results.", "structure": {"cell": {"a": 7.197, "b": 4.629, "c": 7.928}, "sites": [["Yb", "4c", 0.015, 0.25, 0.1979], ["Pd", "4c", 0.2907, 0.25, 0.9075], ["Sn", "4c", 0.1824, 0.25, 0.5814]], "relaxed_in": "r²SCAN", "starting_structure": "a calculated one from the Materials Project"}, "values": {"band_gap_eV": 0.0, "band_gap_with_spin_orbit_eV": null}, "ground_state": {"method": "r²SCAN", "program": "dft", "energy_above_hull_meV_per_atom": 0, "band_gap_eV": 0.0, "band_gap_with_spin_orbit_eV": 0.0, "magnetic_order": "none"}, "notes_on_the_results": {"notes": ["HSE06 with spin–orbit coupling wasn't run, since so plain a metal would have no gap with it either.", "The remaining notes are on the crystal's structure and ground state.", "Learned potentials relaxed some other structures of this formula and put them higher, and DFT didn't calculate them, so one may still be lower.", "Spin–orbit coupling takes the ground state's density of states at the Fermi level from 0.91 to 2.14 per eV per atom. So large a change may come from a sharp peak, and is then unreliable."]}, "run_times": {"this_property": ["HSE06 single point with band energies (12 atoms, 64 k-points, bands at 8 k-points): 5.0 min on 16 vCPUs (AMD EPYC)."]}}